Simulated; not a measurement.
{"reaction": "[Cu(C₇H₅O₂)(H₂O)₅]⁺ + e⁻ ⇌ [Cu(C₇H₅O₂)(H₂O)] + 4 H₂O", "what": "Reduction of Cu(II) with 1 × benzoate, at a net charge of +1, to Cu(I), with no proton", "ligand": {"name": "benzoate", "as_a_neutral_molecule": "C₇H₆O₂", "SMILES_without_its_movable_protons,_and_with_its_donors_numbered": "[O-:1]C(c1ccccc1)=[O:2]"}, "about": "An equilibrium in water at 25 °C and infinite dilution, of the sort that decides what wet etches, cleans and polishes dissolve and keep in solution. A complex here has one central atom, and is given in its lowest form found, with whatever number of bound waters that has. Ions and ligands are crossed to fill series, so many of these species would really precipitate, polymerise or react further, or form too slowly to be seen, and none of that is considered.", "series": ["Reduction of M(II) with 1 × benzoate, at a net charge of +1, to M(I), with no proton", "Reduction of Cu(II) with 1 × L, at a net charge of +1, to Cu(I), with no proton", "Reduction of Cu(II) with n × benzoate, at a net charge of +2 − n, to Cu(I), with no proton", "Reduction of Cu(II) with 1 × benzoate, at a net charge of q, to Cu(I), with no proton"], "method": {"solvent": "There are two models of the water, both inside a continuum. The fuller one gives each solute 12 explicit outer waters, beyond any that are bound to its centre. The other has no outer waters. The continuum has no hydrogen bonds, and hydrates small or highly charged ions too weakly, so without outer waters a reaction that neutralises charge is often too favourable by many powers of ten.", "structures": "The learned potential OrbMol-v2, with a cheap continuum and corrections from DFT, searched the number of bound waters, the donors, the protons' places, the shape and the conformation. The lowest forms were then relaxed in B3LYP-D4 by PySCF, in C-PCM water with SMD's radii, with def2-SVP on H to F, def2-TZVP on heavier atoms (less the main groups' f functions), and diffuse functions on N, chalcogens and halogens. They were ranked by their free energy in ωB97M-V, the main method, less 8 kJ/mol for each bound water, which is our estimate of its gain from outer waters. The lowest was given outer waters, as were any close second and any likely form with one or two more bound waters, which may last only among outer ones. The lowest of those was then taken, by that method and the potential's vibrations, or by DFT's own where those were in doubt. It's used in every method. The model with no outer waters uses the form from which that cluster was begun, which needn't be its own lowest. Except under its clusters, a species is described below as it is with no outer waters.", "outer_waters": "The learned potential searched about 250 arrangements of the outer waters on that form, and B3LYP-D4 relaxed the whole of the likeliest cluster in which the solute keeps its protons and ligands. Its vibrations are from one-sided differences of DFT's forces, less the potential's estimate of their anharmonic error. A solute X has the chemical potential of X(H₂O)₁₂, less that of (H₂O)₁₂ at a twelfth of the liquid's concentration. One minimum so stands for the liquid's many arrangements. Bound waters may come off as it relaxes, which leaves more than 12 outer ones, and those further ones are subtracted at water's own chemical potential. The solute's conformation isn't searched again among the waters, so it may keep an inner hydrogen bond that they would really open. A free ligand, or an ion with only water's ligands, usually has the mean of two or three independent searches. Any CCSD(T) value with outer waters is ωB97M-V's, plus what CCSD(T) changes in the reaction without them, in which each proton is for this counted as H₃O⁺ less H₂O. There is none if a species has another form among the waters.", "free_energies": "All methods share the terms for nuclear motion: a rigid rotor with B3LYP-D4's unscaled harmonic vibrations, from differences of its forces, with Grimme's free-rotor entropy for modes under about 100 cm⁻¹. Small imaginary wavenumbers, which waters' nearly free turns often give, count as real. The terms include the spin's multiplicity and the symmetry number, which for a complex and its clusters is that of its donors on the nearest ideal polyhedron, halved if it's chiral and its ligand isn't. A linear complex has the whole molecule's, if that is larger. Other forms, conformers and orbital degeneracy aren't counted. Solutes are at 1 mol/L, and water is the pure liquid.", "energies": "Final energies are single points by PySCF, in the def2-TZVPD basis with density fitting, in SMD's continuum of water at 25 °C, with SMD18's radii for Br and I and at least 2 Å for each metal. Elements past Kr have def2's scalar-relativistic core potentials, and there is no other relativity, no spin–orbit coupling and no counterpoise correction. The second continuum is C-PCM, with 1.2 times the van der Waals radii (1.32 Å for H, and at least 2.4 Å for metals) and no surface tensions. The values in a vacuum are on the same structures. There most ions with two or more negative charges don't bind their last electrons, which only the basis holds in. Open shells are unrestricted. Several fillings of the centre's open shell were tried where its levels lie close.", "water": "With outer waters, a water molecule's chemical potential is the step from (H₂O)₁₂ to (H₂O)₁₃, by the means of about 16 searches of each. Without them, it's that of one molecule in the continuum, at 55.34 mol/L.", "protons": "With outer waters, the proton's chemical potential is calculated, as the step from (H₂O)₁₂ to H⁺(H₂O)₁₂. Without them it isn't calculated: its hydration free energy is −1112.5 kJ/mol, which Tissandier and colleagues derived from measurements (as given by Kelly, Cramer and Truhlar, J. Phys. Chem. B 111, 408).", "electrons": "The electron is at the standard hydrogen electrode, with H₂ gas at 1 bar calculated in the same method.", "properties": "Charges, spins and Wiberg's bond orders are of ωB97M-V's orbitals in SMD, in intrinsic atomic orbitals that are built on the free atoms' Hartree–Fock orbitals. The frontier levels are that calculation's too, where the lowest empty one is often a diffuse state, and the dipole is about the centre of mass.", "tests": "Of 464 species that were searched again with twice the starts, 13 came out over 14 kJ/mol lower with outer waters, which is 2.5 powers of ten in a constant, and 13 as much higher. The largest fall was 25 kJ/mol. Of 925 searches of outer waters on ions that had several, 1 ended over 25 kJ/mol above their middle one, or the lower of two. Such a stray is left out, but wouldn't be noticed in a complex with a ligand, which nearly always has only one. In 189 reactions with no outer waters, ωB97M-V/def2-QZVPPD was 2.9 kJ/mol from the main method on average (4.2% of their free energies' mean size). In 189 reactions with no outer waters, ωB97M-V by Psi4 was 0.9 kJ/mol from the main method on average (1.3% of their free energies' mean size).", "runs": "The runs below include those on rival forms, whose warnings needn't apply to the forms that are used."}, "results": [{"model": "with 12 outer waters", "equation": "[Cu(C₇H₅O₂)(H₂O)₅]⁺ + e⁻ ⇌ [Cu(C₇H₅O₂)(H₂O)] + 4 H₂O", "known_error": "Against 76 potentials that were measured, or follow from measured constants, ωB97M-V's values with 12 outer waters were 0.20 V off on average (34% of their mean size), with a mean error of +0.12. The other methods' average misses were: PBE0-D3(BJ) 0.19, r²SCAN-D4 0.31, CCSD(T) 0.08 (on 12). Between like-charged cases that differ only in the ion or the ligand, the 104 changes were off by 35% of their measured mean size, and 96% of the 83 of 0.2 V or more had the right sign. Within one oxidation state, the 46 changes were off by 14% of their measured mean size, and 100% of the 35 of 0.2 V or more had the right sign. The check of ωB97M-V, whose marks were 0.3 V, 50% and 85%, was passed. For the 4 with this case's charges, the mean error was +0.19. For the 12 with this ion, the mean error was −0.09, with a standard deviation of 0.09. Too few have this ligand to give an error for those.", "scatter": "Independent searches of one solute's outer waters scatter by about 6 kJ/mol, which here is a standard deviation of about 0.08 in the value.", "standard potential against the hydrogen electrode, in V": {"ωB97M-V": -0.08, "PBE0-D3(BJ)": 0.11, "r²SCAN-D4": -0.19}, "agreement": "The 3 methods differ in sign, and span 0.30. They share the structures and the model of the water, whose errors aren't in that spread."}, {"model": "with no outer waters", "equation": "[Cu(C₇H₅O₂)(H₂O)₅]⁺ + e⁻ ⇌ [Cu(C₇H₅O₂)(H₂O)₂] + 3 H₂O", "known_error": "Against 76 potentials that were measured, or follow from measured constants, ωB97M-V's values with no outer waters were 0.47 V off on average (83% of their mean size), with a mean error of +0.43. The other methods' average misses were: PBE0-D3(BJ) 0.36, r²SCAN-D4 0.27, LC-ωPBE-D3(BJ) 0.44, CCSD(T) 0.29 (on 12). Between like-charged cases that differ only in the ion or the ligand, the 104 changes were off by 29% of their measured mean size, and 99% of the 83 of 0.2 V or more had the right sign. Within one oxidation state, the 46 changes were off by 18% of their measured mean size, and 100% of the 35 of 0.2 V or more had the right sign. The check of ωB97M-V, whose marks were 0.3 V, 50% and 85%, was missed. For the 4 with this case's charges, the mean error was +0.48. For the 12 with this ion, the mean error was +0.38, with a standard deviation of 0.18. Too few have this ligand to give an error for those.", "standard potential against the hydrogen electrode, in V": {"ωB97M-V": 0.57, "PBE0-D3(BJ)": 0.39, "r²SCAN-D4": 0.15, "LC-ωPBE-D3(BJ)": 0.66}, "agreement": "The 4 methods agree in sign, and span 0.51, or 89% of ωB97M-V's value. They share the structures and the model of the water, whose errors aren't in that spread.", "in_another_continuum": {"ωB97M-V in C-PCM": 0.6}}], "free_energy's_parts_kJ_per_mol, with H₂ as the reductant": {"ωB97M-V energy in a vacuum": 1033.2, "ωB97M-V SMD solvation": 132.6, "the protons' cited hydration": -1112.5, "B3LYP-D4 nuclear motion, with spin and symmetry": -108.6, "total with no outer waters": -55.3, "ωB97M-V change to the model with outer waters": 62.7, "total with 12 outer waters": 7.4}, "species": [{"species": "[Cu(C₇H₅O₂)(H₂O)₅]⁺", "spin": "doublet", "spins_tried": ["doublet"], "ωB97M-V_⟨S²⟩": 0.752, "coordination_number": 6, "shape": "octahedral", "opposite_each_other": ["H₂O and H₂O", "H₂O and H₂O", "H₂O and carboxyl O of C₇H₅O₂"], "bonds_to_the_centre": [{"donor": "carboxyl O of C₇H₅O₂", "B3LYP-D4_lengths_Å": [1.954], "ωB97M-V_bond_orders": [0.25]}, {"donor": "H₂O", "B3LYP-D4_lengths_Å": [2.026, 2.037, 2.06, 2.358, 2.367], "ωB97M-V_bond_orders": [0.19, 0.16, 0.15, 0.07, 0.06]}], "ωB97M-V_charges_e": {"Cu": 1.44, "C₇H₅O₂": -0.71, "H₂O, on average": 0.05}, "ωB97M-V_spin_on_the_centre": 0.79, "most_positive_proton": {"on": "O", "ωB97M-V_charge_e": 0.44, "B3LYP-D4_bond_length_Å": 0.972}, "ωB97M-V_levels_eV": {"highest filled": -9.546, "lowest empty": -0.725}, "ωB97M-V_dipole_D": 13.14, "ωB97M-V_SMD_solvation_energy_kJ_per_mol": -313.3, "B3LYP-D4_zero_point_energy_kJ_per_mol": 594.3, "symmetry_number": 4, "searched": {"relaxations by the learned potential": 176, "constitutions ranked by DFT": 20, "forms that DFT began to relax": 9}, "other_forms": [{"form": "[Cu(C₇H₅O₂)(H₂O)₄]⁺", "spin": "doublet", "shape": "square pyramidal", "donors": {"carboxyl O of C₇H₅O₂": 1, "H₂O": 4}, "free_energy_above_it_with_no_outer_waters_kJ_per_mol": {"ωB97M-V": 1.8, "PBE0-D3(BJ)": -1.4, "r²SCAN-D4": 1.3, "LC-ωPBE-D3(BJ)": -3.9}}, {"form": "[Cu(C₇H₅O₂)(H₂O)₃]⁺", "spin": "doublet", "shape": "square pyramidal", "donors": {"carboxyl O of C₇H₅O₂": 2, "H₂O": 3}, "free_energy_above_it_with_no_outer_waters_kJ_per_mol": {"ωB97M-V": 4.2, "PBE0-D3(BJ)": 3.2, "r²SCAN-D4": 3.8, "LC-ωPBE-D3(BJ)": -2.9}}], "B3LYP-D4_harmonic_wavenumbers_cm⁻¹": "21 28 47 51 59 64 76 79 102 106 109 124 137 146 149 162 164 180 182 200 237 266 298 310 329 363 366 381 388 410 444 459 467 486 517 585 619 629 655 685 694 704 731 842 844 869 977 1012 1016 1042 1042 1049 1092 1156 1160 1180 1317 1370 1410 1470 1517 1552 1572 1576 1577 1593 1604 1640 1653 2922 3181 3191 3199 3213 3216 3738 3740 3763 3766 3781 3808 3814 3841 3843", "B3LYP-D4_atoms_Å": "Cu 0.000 0.000 0.000; O 1.219 -1.521 0.141; C 1.455 -2.262 1.161; C 2.475 -3.344 0.975; C 3.114 -3.522 -0.264; C 4.063 -4.533 -0.426; C 4.382 -5.374 0.647; C 3.748 -5.201 1.883; C 2.799 -4.191 2.047; O 0.887 -2.126 2.273; H 2.864 -2.865 -1.098; H 4.556 -4.666 -1.392; H 5.125 -6.165 0.519; H 3.996 -5.856 2.722; H 2.304 -4.054 3.009; O -1.735 -1.342 -0.866; O 1.576 1.529 0.883; O 0.837 0.337 -1.852; O -1.223 1.582 -0.389; O -0.767 -0.200 1.865; H -1.440 -2.264 -0.933; H -1.986 -1.100 -1.771; H 1.617 1.464 1.851; H 2.476 1.324 0.588; H 0.184 0.528 -2.547; H 1.323 -0.447 -2.160; H -1.952 1.660 0.251; H -0.742 2.425 -0.329; H -0.208 -0.977 2.196; H -1.685 -0.515 1.839", "its_clusters_with_outer_waters": [{"hydrogen_bonds_given_to_the_outer_waters": 9, "hydrogen_bonds_taken_from_them": 5, "ωB97M-V_charge_on_them_e": 0.31, "B3LYP-D4_bonds_to_the_centre_Å": {"carboxyl O of C₇H₅O₂": [2.001], "H₂O": [2.012, 2.022, 2.048, 2.298, 2.541]}, "ωB97M-V_chemical_potential_less_that_with_no_outer_waters_kJ_per_mol": -23.4}], "the_first_cluster's_B3LYP-D4_atoms_Å": "Cu 0.000 0.000 0.000; O 1.428 -1.393 -0.155; C 1.493 -2.511 0.464; C 2.400 -3.552 -0.114; C 2.905 -3.414 -1.418; C 3.722 -4.407 -1.964; C 4.052 -5.537 -1.207; C 3.562 -5.674 0.096; C 2.736 -4.688 0.640; O 0.837 -2.765 1.507; H 2.644 -2.536 -2.009; H 4.102 -4.297 -2.982; H 4.694 -6.312 -1.634; H 3.824 -6.552 0.691; H 2.354 -4.793 1.657; O -1.642 -1.460 -0.673; O 1.751 1.757 0.549; O 0.467 0.550 -1.917; O -1.379 1.457 0.150; O -0.250 -0.433 1.959; H -1.543 -2.443 -0.632; H -2.007 -1.277 -1.567; H 1.932 1.576 1.500; H 2.513 1.423 0.037; H 0.268 -0.181 -2.562; H 1.444 0.642 -1.948; H -2.169 1.344 -0.444; H -0.975 2.335 -0.073; H 0.046 -1.387 1.992; H -1.189 -0.380 2.302; O 3.208 0.330 -1.352; H 2.864 -0.507 -0.974; H 4.013 0.103 -1.840; O -0.108 -1.398 -3.696; H 0.347 -1.372 -4.551; H -0.060 -2.342 -3.379; O -3.573 1.114 -1.389; H -3.303 0.513 -2.121; H -3.893 1.922 -1.818; O -2.688 -0.788 -3.178; H -3.292 -1.443 -3.557; H -1.798 -0.975 -3.566; O 1.792 0.978 3.185; H 0.991 0.475 2.911; H 1.473 1.644 3.813; O -1.777 -4.178 -0.652; H -1.407 -4.577 0.173; H -2.753 -4.118 -0.526; O -0.100 -3.952 -2.825; H 0.773 -4.179 -2.471; H -0.719 -4.065 -2.064; O -3.975 -1.053 0.590; H -3.081 -1.198 0.178; H -4.321 -0.298 0.081; O -4.479 -3.703 -0.206; H -5.042 -3.739 -0.994; H -4.452 -2.751 0.046; O -0.612 -5.073 1.665; H 0.006 -4.304 1.689; H -0.043 -5.847 1.539; O 0.063 3.710 -0.243; H 0.818 3.123 0.010; H 0.217 3.937 -1.173; O -2.737 -0.311 2.911; H -3.299 -0.516 2.122; H -2.969 0.596 3.164"}, {"species": "[Cu(C₇H₅O₂)(H₂O)₂]", "spin": "singlet", "coordination_number": 3, "shape": "T-shaped", "opposite_each_other": ["H₂O and carboxyl O of C₇H₅O₂"], "bonds_to_the_centre": [{"donor": "carboxyl O of C₇H₅O₂", "B3LYP-D4_lengths_Å": [1.909], "ωB97M-V_bond_orders": [0.23]}, {"donor": "H₂O", "B3LYP-D4_lengths_Å": [1.966, 2.38], "ωB97M-V_bond_orders": [0.17, 0.05]}], "ωB97M-V_charges_e": {"Cu": 0.73, "C₇H₅O₂": -0.77, "H₂O, on average": 0.02}, "most_positive_proton": {"on": "O", "ωB97M-V_charge_e": 0.442, "B3LYP-D4_bond_length_Å": 0.972}, "ωB97M-V_levels_eV": {"highest filled": -8.64, "lowest empty": 0.585}, "ωB97M-V_dipole_D": 8.37, "ωB97M-V_SMD_solvation_energy_kJ_per_mol": -88.3, "B3LYP-D4_zero_point_energy_kJ_per_mol": 401.0, "symmetry_number": 1, "searched": {"relaxations by the learned potential": 176, "constitutions ranked by DFT": 12, "forms that DFT began to relax": 9}, "other_forms": [{"form": "[Cu(C₇H₅O₂)(H₂O)₃]", "spin": "singlet", "shape": "seesaw", "donors": {"carboxyl O of C₇H₅O₂": 1, "H₂O": 3}, "free_energy_above_it_with_no_outer_waters_kJ_per_mol": {"ωB97M-V": 7.2, "PBE0-D3(BJ)": 8.5, "r²SCAN-D4": 4.8, "LC-ωPBE-D3(BJ)": 10.1}}, {"form": "[Cu(C₇H₅O₂)(H₂O)]", "spin": "singlet", "shape": "linear", "donors": {"carboxyl O of C₇H₅O₂": 1, "H₂O": 1}, "free_energy_above_it_with_no_outer_waters_kJ_per_mol": {"ωB97M-V": -4.8, "PBE0-D3(BJ)": -3.6, "r²SCAN-D4": 0.5, "LC-ωPBE-D3(BJ)": -7.3}}], "B3LYP-D4_harmonic_wavenumbers_cm⁻¹": "24 36 51 57 79 100 127 138 146 180 201 299 314 383 410 411 444 459 460 589 601 629 690 704 727 813 841 868 886 975 1012 1015 1040 1041 1088 1154 1156 1178 1313 1369 1406 1469 1516 1561 1580 1594 1639 1653 3179 3188 3198 3211 3215 3248 3746 3809 3815", "B3LYP-D4_atoms_Å": "Cu 0.000 0.000 0.000; O 1.220 2.851 0.515; C 0.176 2.599 1.164; C -0.374 3.633 2.108; C 0.283 4.866 2.257; C -0.219 5.832 3.132; C -1.383 5.575 3.866; C -2.043 4.349 3.722; C -1.541 3.383 2.848; O -0.478 1.499 1.082; H 1.190 5.064 1.684; H 0.298 6.788 3.241; H -1.776 6.331 4.551; H -2.952 4.145 4.294; H -2.056 2.427 2.735; O 1.965 0.820 -1.064; O -0.011 -1.737 -0.920; H 0.856 -2.014 -1.261; H 2.747 0.388 -0.687; H -0.348 -2.495 -0.414; H 1.812 1.626 -0.502", "forms_compared_with_outer_waters": {"about": "Each is from its own search, and as DFT left it. Their free energies are by ωB97M-V and the learned potential's vibrations, and are unsure by about 10 kJ/mol. ", "forms": [{"form": "[Cu(C₇H₅O₂)(H₂O)]", "spin": "singlet", "shape": "linear", "donors": {"carboxyl O of C₇H₅O₂": 1, "H₂O": 1}, "free_energy_kJ_per_mol": 0}, {"form": "[Cu(C₇H₅O₂)(H₂O)₃]", "spin": "singlet", "shape": "tetrahedral", "donors": {"carboxyl O of C₇H₅O₂": 1, "H₂O": 3}, "free_energy_kJ_per_mol": 4}]}, "its_clusters_with_outer_waters": [{"its_form_in_this_cluster": {"form": "[Cu(C₇H₅O₂)(H₂O)]", "spin": "singlet", "shape": "linear", "donors": {"carboxyl O of C₇H₅O₂": 1, "H₂O": 1}}, "hydrogen_bonds_given_to_the_outer_waters": 2, "hydrogen_bonds_taken_from_them": 4, "ωB97M-V_charge_on_them_e": 0.01, "B3LYP-D4_bonds_to_the_centre_Å": {"carboxyl O of C₇H₅O₂": [1.878], "H₂O": [1.893]}, "ωB97M-V_chemical_potential_less_that_with_no_outer_waters_kJ_per_mol": 5.1}], "the_first_cluster's_B3LYP-D4_atoms_Å": "Cu 0.000 0.000 0.000; O 1.518 2.240 1.343; C 0.340 2.553 1.051; C -0.165 3.932 1.343; C 0.688 4.876 1.937; C 0.229 6.166 2.210; C -1.087 6.522 1.892; C -1.943 5.586 1.300; C -1.485 4.296 1.027; O -0.488 1.746 0.487; H 1.713 4.594 2.183; H 0.898 6.895 2.672; H -1.446 7.532 2.105; H -2.970 5.862 1.052; H -2.151 3.564 0.568; O 2.971 1.612 -0.995; O 0.467 -1.758 -0.526; H 0.798 -1.816 -1.468; H 3.325 0.696 -1.067; H -0.178 -2.503 -0.332; H 2.520 1.682 -0.129; O 0.507 -4.134 2.415; H 1.247 -3.540 2.151; H 0.891 -5.039 2.441; O -1.100 2.457 -2.262; H -0.288 2.026 -2.611; H -1.027 2.332 -1.297; O -1.104 -3.702 0.282; H -0.552 -3.955 1.072; H -1.121 -4.488 -0.284; O 3.418 1.638 -4.865; H 3.141 1.367 -5.754; H 2.615 1.520 -4.299; O 5.441 0.119 -3.788; H 4.729 0.646 -4.232; H 5.715 -0.538 -4.446; O 2.410 -2.352 1.402; H 2.433 -1.499 1.906; H 1.806 -2.161 0.650; O 4.834 -2.597 0.172; H 3.972 -2.578 0.662; H 4.946 -3.518 -0.109; O 2.394 0.031 2.745; H 3.274 0.310 3.040; H 2.064 0.780 2.194; O 3.908 -0.872 -1.748; H 4.343 -1.515 -1.137; H 4.565 -0.606 -2.436; O 1.593 -1.541 -2.888; H 1.667 -2.235 -3.559; H 2.513 -1.390 -2.528; O 1.302 1.268 -3.121; H 1.246 0.289 -3.143; H 1.848 1.453 -2.313; O 1.485 -6.752 2.507; H 2.402 -6.813 2.820; H 1.506 -7.151 1.623"}], "run_times": ["a search by a learned potential (OrbMol-v2, with a cheap continuum), with single points and forces by B3LYP-D4 in C-PCM water in PySCF, 2 runs (24 to 30 atoms): 666 to 1,358 s each on 8 vCPUs (Intel Xeon).", "relaxation of the likeliest forms by B3LYP-D4 in C-PCM water, in PySCF, 2 runs (24 to 30 atoms): 710 to 2,215 s each on 16 vCPUs (AMD EPYC).", "a search by a learned potential (OrbMol-v2, with a cheap continuum), with single points by B3LYP-D4 in C-PCM water in PySCF (3 atoms): 18 s on 8 vCPUs (AMD EPYC).", "relaxation of the likeliest forms by B3LYP-D4 in C-PCM water, in PySCF (3 atoms): 17 s on 4 vCPUs (AMD EPYC).", "vibrations by B3LYP-D4 in C-PCM water, in PySCF, 2 runs (2 to 3 atoms): 5 to 7 s each on 4 vCPUs (AMD EPYC).", "def2-TZVPD single points in PySCF, in four functionals in SMD water, and in ωB97M-V also in C-PCM and a vacuum, 7 runs (2 to 24 atoms): 5 to 1,195 s each on 4 vCPUs (AMD EPYC).", "def2-TZVPD single points in PySCF, in four functionals in SMD water, and in ωB97M-V also in C-PCM and a vacuum, 3 runs (27 to 30 atoms): 773 to 1,352 s each on 8 vCPUs (AMD EPYC).", "vibrations by B3LYP-D4 in C-PCM water, in PySCF (30 atoms): 2,097 s on 32 vCPUs (AMD EPYC).", "vibrations by B3LYP-D4 in C-PCM water, in PySCF, 5 runs (18 to 27 atoms): 268 to 1,804 s each on 16 vCPUs (AMD EPYC).", "a search of outer waters by a learned potential (OrbMol-v2, with a cheap continuum), 3 runs (57 to 66 atoms): 773 to 1,283 s each on 32 vCPUs (AMD EPYC, Intel Xeon).", "relaxation with outer waters by B3LYP-D4 in C-PCM water, in PySCF (66 atoms): 1,446 s on 32 vCPUs (AMD EPYC).", "vibrations with outer waters by B3LYP-D4 in C-PCM water, in PySCF, 9 runs (57 to 66 atoms): 1,540 to 3,560 s each on 32 vCPUs (AMD EPYC, Intel Xeon).", "def2-TZVPD single points in PySCF, in three functionals in SMD water, 3 runs (57 to 66 atoms): 1,402 to 2,452 s each on 32 vCPUs (AMD EPYC, Intel Xeon).", "relaxation of the likeliest forms by B3LYP-D4 in C-PCM water, in PySCF (24 atoms): 1,101 s on 8 vCPUs (AMD EPYC).", "relaxation with outer waters by B3LYP-D4 in C-PCM water, in PySCF, 2 runs (57 to 60 atoms): 1,244 to 1,344 s each on 16 vCPUs (AMD EPYC).", "relaxation by B3LYP-D4 in C-PCM water, in PySCF (2 atoms): 17 s on 4 vCPUs (AMD EPYC)."]}